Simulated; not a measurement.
{"formula": "Mn3Pd5", "space_group": "P4/mmm", "property": "magnetic moments under pressure", "method": {"name": "r²SCAN, from cells of slightly less and more volume with the shape and atoms relaxed, at 0 K", "program": "dft", "known_error": "In our tests of r²SCAN on three strongly magnetic metals, the net moment's fall with pressure was within 12% of the measured one in two of them, but three times too small in YFe₂, and in 29 crystals whose d ln m/d ln V was 1 or more, another meta-GGA found no magnetic order in half, and typically differed by a factor of two in the rest."}, "notes": ["r²SCAN can give V, Cr or Mn moments that are too large, or that the real metal lacks, and may then make it far too soft. In one test, on ten metals in which a third or more of the atoms were of those elements and had at least 1 μB, three bulk moduli were 24 to 43% below the measured ones, and the rest within 18%.", "The remaining notes are on the crystal's structure and ground state.", "r²SCAN can give a metal moments that are too large, or that the real one lacks, and can choose the wrong order.", "r²SCAN's large moments on Mn made several metals' volumes over 5% too large in our tests."], "caution": "The crystal's structure or ground state is in some doubt; see the notes after the results.", "structure": {"cell": {"a": 2.844, "c": 14.604}, "sites": [["Mn", "1a", 0, 0, 0], ["Mn", "2h", 0.5, 0.5, 0.375], ["Pd", "1b", 0, 0, 0.5], ["Pd", "2g", 0, 0, 0.2563], ["Pd", "2h", 0.5, 0.5, 0.1202]], "relaxed_in": "r²SCAN", "starting_structure": "a calculated one from the Alexandria database"}, "values": {"log_moment_slope_with_log_volume": 0.39, "hydrostatic_bulk_modulus_GPa": 149}, "ground_state": {"method": "r²SCAN", "program": "dft", "energy_above_hull_meV_per_atom": 20, "magnetic_order": "antiferromagnetic"}, "notes_on_the_results": {"notes": ["With 2% less and more volume (steps of 0.02 in ln V), and the shape and atoms relaxed, in the same magnetic order, the pressure changes by +3.13 and −2.82 GPa, which is a bulk modulus of 149 GPa. Each 1% of volume changes a by 0.38% and c by 0.23%.", "The integral of the spin density's size, which is 1.66 μB per atom, changes by −0.80% when squeezed and by +0.77% when stretched, so d ln m/d ln V is 0.39.", "The remaining notes are on the crystal's structure and ground state.", "Another structure of this formula, one from the Materials Project in space group Cmmm, lies 18 meV per atom below the crystal.", "In its magnetic order, a distortion strains the crystal by up to 0.3%, which is averaged out in the structure that is given."]}, "run_times": {"this_property": ["r²SCAN relaxation in a fixed cell, 6 runs (16 atoms, 396 k-points, spin-polarised): from 33 s to 47 s (both of those: 3 steps) on 16 vCPUs (AMD EPYC), summing to 4.0 min."]}}